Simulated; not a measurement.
{"formula": "Hf3SnN2", "space_group": "P6_3/mmc", "property": "relaxed structure and formation energy", "method": {"name": "r²SCAN", "program": "dft", "known_error": "On compounds other than oxides and halides in our tests, it missed measured formation enthalpies by 0.06 eV per atom and volumes by 1.6% on average. Its competing phases and elements may have used any of our builds. Put on one zero, their energies agreed within 0.13 meV per atom in nine of ten, but about one magnetic run in fifty ended in another state."}, "notes": ["A learned potential took the relaxation's first steps, and DFT finished it. No distortion of lower symmetry was looked for, except any that an order of spins or orbitals brings, so the crystal may be unstable against one.", "The values with spin–orbit coupling rest on a further run, with no atom moved. All the others leave it out.", "The hull is built from a list of measured and predicted phases of these elements, in the same method. Most of those were relaxed by a learned potential and then loosely by DFT, which in a few left the potential's cell as it was.", "In our tests the cohesive energies of 22 transition metals missed by 0.4 eV per atom on average, and a compound carries its elements' errors in proportion.", "The states at the Fermi level are averaged over about 0.1 eV.", "A label such as Hf1 counts that element's sites, in the structure's order.", "The formation energy is relative to hcp Hf, grey Sn and N₂ molecules.", "Our list of phases has no other structure of this formula, so none was compared."], "values": {"formation_energy_eV_per_atom": -1.358, "energy_above_hull_meV_per_atom": 52, "cohesive_energy_eV_per_atom": 6.68, "band_gap_eV": 0.0, "states_at_fermi_level_per_eV_per_atom": 0.24, "unenhanced_sommerfeld_coefficient_mJ_per_K2_per_mol_of_atoms": 0.57, "density_g_per_cm3": 12.71, "volume_Å3_per_atom": 14.85, "magnetic_order": "none", "formation_energy_with_spin_orbit_eV_per_atom": -1.354, "band_gap_with_spin_orbit_eV": 0.0, "states_at_fermi_level_with_spin_orbit_per_eV_per_atom": 0.25, "dimensions_of_bonding": 3, "is_polar": false, "nearest_neighbours_Å": {"Hf–N": 2.24, "Hf–Sn": 3.03}, "neighbours": {"Hf1": "6 N at 2.24 Å and 12 Hf (6 at 3.19 and 6 at 3.22 Å) [HfN₆ octahedron]", "Hf2": "3 N at 2.30 Å, 3 Sn at 3.03 Å and 9 Hf (6 at 3.19 and 3 at 3.22 Å)", "Sn": "6 Hf at 3.03 Å and 6 Sn at 3.19 Å [anticuboctahedron]", "N": "6 Hf (3 at 2.24 and 3 at 2.30 Å) [NHf₆ octahedron]"}, "lowest_mixture_of_other_formulas": [{"formula": "HfN", "space_group": "P6_3/mmc", "share_of_atoms": 0.6, "formation_energy_eV_per_atom": -1.918, "structure_is_from": "OQMD"}, {"formula": "Hf5Sn3N", "space_group": "P6_3/mcm", "share_of_atoms": 0.3, "formation_energy_eV_per_atom": -0.777, "structure_is_by_analogy": true}, {"formula": "HfSn2", "space_group": "P6_222", "share_of_atoms": 0.1, "formation_energy_eV_per_atom": -0.264, "structure_is_from": "the Materials Project"}], "energy_above_that_mixture_meV_per_atom": 52}, "structure": {"cell": {"a": 3.194, "c": 20.171}, "sites": [["Hf", "2a", 0, 0, 0], ["Hf", "4f", "1/3", "2/3", 0.1307], ["Sn", "2b", 0, 0, 0.25], ["N", "4f", "1/3", "2/3", 0.5629]], "relaxed_in": "r²SCAN", "before_relaxation": {"source": "a calculated one from the Open Quantum Materials Database", "space_group": "P6_3/mmc", "cell": {"a": 3.204, "c": 20.078}, "sites": [["Hf", "2a", 0, 0, 0], ["Hf", "4f", "1/3", "2/3", 0.1306], ["Sn", "2b", 0, 0, 0.25], ["N", "4f", "1/3", "2/3", 0.564]]}}, "notes_on_the_results": {"notes": ["Through its 6 N, Hf1 shares edges with 12 Hf, and corners with 6 Hf (Hf–N–Hf 178°). Through its 3 N, Hf2 shares edges with 3 Hf, and corners with 9 Hf (Hf–N–Hf 88 to 178°). That count leaves out Sn.", "The HfN in the mixture lies 39 meV per atom below a measured form, which is in space group Fm-3m (COD 1539063).", "No lower state came from starting with parallel spins.", "Its electrons could fill whole bands, but these overlap the next by at least 0.96 eV."]}, "run_times": {"relaxation_and_ground_state": ["The learned potential PET-MAD, first guess at the structure, which DFT may not use (12 atoms): 12 s on 4 vCPUs (AMD EPYC).", "r²SCAN single point, 5 runs (12 atoms): from 12 s (242 k-points, light settings) to 51 s (242 k-points, spin-polarised, light settings) on 4 vCPUs, summing to 2.1 min.", "r²SCAN relaxation, 2 runs (12 atoms): 12 s (768 k-points, 5 steps) and 13 s (288 k-points, 7 steps) on 16 vCPUs (AMD EPYC).", "r²SCAN single point with band energies (12 atoms, 288 k-points, bands at 153 k-points): 11 s on 16 vCPUs (AMD EPYC).", "r²SCAN single point with density of states (12 atoms, 162 k-points, 1,296-point k-mesh for the density of states): 27 s on 4 vCPUs (Intel Xeon).", "r²SCAN+SOC single point with density of states (12 atoms, 162 k-points, 1,296-point k-mesh for the density of states): 39 s on 16 vCPUs (AMD EPYC).", "Together these used 31 vCPU-minutes."]}}